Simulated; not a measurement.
{"formula": "Zr2TaS6", "space_group": "C2/m", "property": "one free layer's structure and bands, and the energy to peel it off the crystal", "method": {"name": "r²SCAN+rVV10", "program": "dft", "known_error": "In our tests its exfoliation energies lay within the wide scatter of measurements for three crystals and 35% under the one measurement for a fourth, and of gapless layers only graphene has been compared, whose work function it put 0.3 eV too low."}, "notes": ["The layer's values leave out spin–orbit coupling.", "The shortest contact between the crystal's layers is S–S.", "The layer was relaxed with about 14 Å of vacuum between its images, keeping its symmetry, and wasn't tested for distortions or unstable vibrations. Its cell is converged to about 0.3% by its stress, with any steps made between relaxations in fixed cells.", "The space group and the ground state are the bulk crystal's, as are the sizes of the errors in the later notes, though their warnings about the method hold for the layer too."], "caution": "Some of these results are doubtful; see the notes after them.", "values": {"exfoliation_energy_meV_per_Å2": 20.0, "exfoliation_energy_meV_per_atom": 73, "exfoliation_energy_from_a_better_stacking_meV_per_Å2": 20.3, "layer_band_gap_eV": 0.0, "layer_states_at_fermi_level_per_eV_per_atom": 0.29, "layer_work_function_eV": 5.33, "layer_magnetic_order": "none", "layer_thickness_between_outermost_nuclei_Å": 3.0, "layer_strain_when_freed_percent": 0.0, "layer_spacing_in_the_crystal_Å": 5.89, "shortest_contact_between_layers_Å": 3.53}, "structure": {"free_layer": {"layer_group_in_its_standard_setting": "c2/m11", "cell": {"a": 3.551, "b": 9.447, "gamma": 100.83}, "columns": ["element", "x", "y", "height_Å"], "atoms": [["Zr", 0.6657, 0.3315, -0.016], ["Zr", 0.3343, 0.6685, 0.016], ["Ta", 0.0, 0.0, 0.0], ["S", 0.2226, 0.4452, -1.499], ["S", 0.8939, 0.7877, -1.475], ["S", 0.5511, 0.1021, -1.46], ["S", 0.449, 0.8979, 1.46], ["S", 0.1061, 0.2123, 1.475], ["S", 0.7774, 0.5548, 1.499]], "relaxed_in": "r²SCAN+rVV10"}, "bulk_crystal": {"cell": {"a": 13.332, "b": 3.551, "c": 8.526, "beta": 105.85}, "sites": [["Zr", "4i", 0.3337, 0, 0.6696], ["Ta", "2a", 0, 0, 0], ["S", "4i", 0.0228, 0, 0.2963], ["S", "4i", 0.3069, 0, 0.3599], ["S", "4i", 0.3665, 0, 0.9809]], "relaxed_in": "r²SCAN+rVV10", "starting_structure": "a calculated one from the Alexandria database"}}, "ground_state": {"method": "r²SCAN+rVV10", "program": "dft", "energy_above_hull_meV_per_atom": 36, "magnetic_order": "none"}, "notes_on_the_results": {"notes": ["By an estimate from runs of rigid layers, the crystal would gain 0.2 meV/Å² by sliding its layers to another stacking."]}, "run_times": {"this_property": ["r²SCAN+rVV10 single point, 12 runs (9 atoms): from 10 s (96 k-points, cell with vacuum) to 27 s (1,056 k-points) on 16 vCPUs (AMD EPYC), summing to 4.0 min.", "r²SCAN+rVV10 relaxation in a fixed cell, 3 runs (9 atoms, 96 k-points, cell with vacuum): from 12 s (5 steps) to 18 s (6 steps) on 16 vCPUs (AMD EPYC), summing to 46 s.", "r²SCAN+rVV10 single point with band energies (9 atoms, 96 k-points, bands at 114 k-points, cell with vacuum): 15 s on 16 vCPUs (AMD EPYC).", "Together these used 80 vCPU-minutes."]}}